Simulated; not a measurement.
{"formula": "Sc2RhPt", "space_group": "Fm-3m", "property": "plasma frequency and Fermi velocity", "method": {"name": "r²SCAN", "program": "The DFT code and BoltzTraP2 26.3.1", "known_error": "In our tests on 28 metals, its plasma frequencies missed the measured ones by 13% in the median and were mostly too high, most of all in the magnets Fe and FeSn, at 1.7 and 2.6 times the measured."}, "notes": ["BoltzTraP2 interpolated the bands from 256 irreducible k-points. The sums over the Fermi surface are at 300 K, without spin–orbit coupling. The plasma frequency is Drude's, unscreened. All electrons are taken to have one mean free path λ, which isn't calculated. Correlations that make electrons heavier are left out."], "caution": "The crystal's structure or ground state is in some doubt; see the notes after the results.", "structure": {"cell": {"a": 6.496}, "sites": [["Sc", "8c", 0.25, 0.25, 0.25], ["Rh", "4a", 0, 0, 0], ["Pt", "4b", 0.5, 0.5, 0.5]], "relaxed_in": "r²SCAN", "starting_structure": "a calculated one from the Alexandria database"}, "values": {"plasma_frequency_eV": 6.58, "rms_fermi_velocity_1e5_m_per_s": 7.28, "resistivity_times_mean_free_path_1e-16_ohm_m2": 8.58}, "ground_state": {"method": "r²SCAN", "program": "dft", "energy_above_hull_meV_per_atom": 21, "magnetic_order": "none"}, "notes_on_the_results": {"notes": ["On their own k-mesh, these sums have 0.54 states per eV and atom at the Fermi level.", "The remaining notes are on the crystal's structure and ground state.", "Another structure of this formula, one from Alexandria in space group P4/mmm, lies 6 meV per atom below the crystal."]}, "run_times": {"this_property": ["r²SCAN single point with band energies, 5 runs (4 atoms, 9×9×9 k-mesh): from 6 s (bands at 45 k-points) to 12 s (bands at 320 k-points) on 4 vCPUs (AMD EPYC), summing to 47 s.", "BoltzTraP2, band interpolation and Boltzmann transport, 3 runs (4 atoms): from 10 s (4 bands, 45 irreducible k-points) to 17 s (4 bands, 256 irreducible k-points) on 4 vCPUs (AMD EPYC), summing to 39 s.", "Together these used 5.7 vCPU-minutes."]}}